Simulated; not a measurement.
{"property": "core-level binding energies and their shifts (XPS)", "surface": "hydroxylated bixbyite In₂O₃(111), with 3.4 bridging OH per nm²", "species": "What this step leaves on the surface.", "step": "First ligand exchange, on hydroxylated bixbyite In₂O₃(111), with 3.4 bridging OH per nm²: Sn(NMe₂)₄ binds at O–H and loses NMe₂ as HNMe₂", "equation": "O–H* + Sn(NMe₂)₄ → O–Sn(NMe₂)₃* + HNMe₂", "notation": "A star marks what is bound to the surface. NMe₂ is dimethylamido.", "molecules": ["Sn(NMe₂)₄, tetrakis(dimethylamido)tin (TDMASn)", "HNMe₂, dimethylamine"], "structure_from": "r²SCAN+rVV10 in our DFT code relaxed it, after a search with a learned potential. In that functional the step's energy is -2.07 eV, where a negative one is downhill. That doesn't show that the step occurs, and the product may have lower forms.", "series": ["Core levels after a step on several surfaces: Sn(NMe₂)₄ binds at X–H and loses NMe₂ as HNMe₂, changing the surface", "Core levels after a step on hydroxylated bixbyite In₂O₃(111), with 3.4 bridging OH per nm²: M(NMe₂)₄ binds at O–H and loses NMe₂ as HNMe₂, changing the central atom M"], "slab": "The slab was cut from the bulk crystal, with 3 trilayers, of which the lowest is held. Water was split on it, at places that were sought with the learned potential PET-MAD and ranked in r²SCAN+rVV10. Its back has the same ending, which is held too. Here its cell has 78 O, 48 In, 29 H, Sn, 6 C and 3 N in all, on 1.78 nm², which makes 0.56 of the added species per nm².", "definition": "A binding energy is the energy that takes one electron out of that atom's core shell, with the other electrons relaxed and the nuclei held, as in the main line of an X-ray photoelectron spectrum (XPS). It counts from the clean face's vacuum level, with the substrate's own lines held where they are on the clean face, as spectra are aligned in practice. A measured spectrum counts from the sample's Fermi level, and so lies several eV lower, so it's the distances between the lines here, the substrate's included, that compare with one. A shift is this line less the other, so that a positive one is a higher binding energy. Its initial-state part is the change in the depth of the shell's Kohn–Sham level without a hole, and its final-state part is the rest, which is negative where the hole is better screened. Satellites, multiplets and vibrations are left out.", "method": "Plane-wave PAW DFT in VASP 6.6.1, in r²SCAN, HSE06 and PBEsol, all on that one structure, with a cutoff of 450 eV, real-space projectors, Gaussian smearing of 0.05 eV, the Γ point, and the Coulomb kernel cut off across the vacuum. The PAW files are O, In_d, H, Sn_d, C and N_GW. Each energy is the difference of two self-consistent total energies, with and without the hole (ΔSCF). The hole is spherical and has no spin, and the rest of the core is frozen. The runs have no spin. The electron leaves the slab. Our own classical correction turns the thin slab, with a hole in every cell, into a thick solid with one hole. It treats the hole as a charge in a layered dielectric (after Komsa and Pasquarello, Phys. Rev. Lett. 110, 095505, 2013), whose permittivity is the slab's own answer to a field in r²SCAN. With a hole the bands' fillings are held, with few or no empty bands, so VASP's warnings of too few bands and of their order are expected. The energy is minimised until a step gains under 3 meV, or for at most 16 steps (twice, if those still gain over 30), in PBEsol from the ground state's orbitals, and then in each other functional from the last one's. That aims at the state which grows out of the ground state, though where the hole pulls an empty level down, electrons can drift into it. Charges are Bader's, from critic2, and count the hole's own. They're only a rough guide to a shift, since a hole makes its atom's basin swell, and the border between two atoms of one element moves easily. So a species' gain of Bader electrons overstates what the hole draws from the slab, most of all where its atom is bonded to the surface. A bond here is a distance within about 0.4 Å of the sum of two covalent radii.", "scale": "The calculation gives only differences, so each functional is made to match one measured line of each element, which no shift depends on: Sn 3d5/2 at 484.9 eV from the Fermi level in white tin (as given by the X-Ray Data Booklet), with HSE06 made to match r²SCAN on SnMe4 gas instead; N 1s at 405.52 eV in NH3 gas (as given by Jana and Herbert, 2023); C 1s at 290.84 eV in CH4 gas (as given by Wang and Chong, 2025); In 3d5/2 at 443.9 eV from the Fermi level in indium (as given by the X-Ray Data Booklet), with HSE06 made to match r²SCAN on InMe3 gas instead; O 1s at 539.9 eV in H2O gas (as given by Ozaki et al., 2016). ", "known_errors": "Our lab check was on OH, water and small molecules on oxides, half of them on TiO₂. r²SCAN missed 14 measured shifts between two lines of one element in one sample by 0.30 eV on average, or 11% of their mean size (HSE06 by 0.31 eV and PBEsol by 0.29 eV), and by 1.1 at most, and had the right sign in 14 of the 14 of 0.2 eV or more. It missed 4 distances between lines of unlike elements by 0.34 eV on average, or 0.16% (HSE06 by 0.26 eV and PBEsol by 0.53 eV), and by 0.5 at most. That met our own marks. It had no case like this one, with such a species on this sort of substrate, so these values' errors may be larger. The scale of Sn and In is set in a metallic crystal, and carries over to other materials less well. On such scales r²SCAN's binding energies of gases were off from measurements by -0.1 to +0.1 eV for Sn, -1.2 to -0.3 eV for Ti, -1.1 to -0.3 eV for Cr, +0.3 to +0.4 eV for Fe and +0.2 to +0.9 eV for Co (at most 0.3%), and no other element was tested. A distance between such a line and another element's has that error too, and shifts between like compounds should be surer. On the molecules by which we chose the PAW files, r²SCAN's shifts differed on average from those of all-electron PySCF, whose whole core relaxes, by 0.03 eV for Sn (1%; 5 molecules; 0.17 eV in the final-state part alone), 0.04 eV for N (1%; 8 molecules; 0.02 eV in the final-state part alone), 0.05 eV for C (1%; 10 molecules; 0.03 eV in the final-state part alone), 0.04 eV for In (2%; 3 molecules; 0.08 eV in the final-state part alone) and 0.03 eV for O (2%; 8 molecules; 0.05 eV in the final-state part alone). In tests on a few insulators and semiconductors, a line moved by 0.03 eV on average and 0.16 at most with the holes twice as far apart, at the same coverage (21 holes, in PBEsol); by 0.03 eV on average and 0.10 at most with a thicker slab (9 holes, in PBEsol); by 0.01 eV on average and 0.08 at most with a finer k-mesh (15 holes, in PBEsol); by 0.03 eV on average and 0.13 at most with a cutoff of 600 eV and exact projectors (9 holes, in r²SCAN). Between our thin slabs of one compound, the distance of the substrate's own lines from each other varies by up to about 0.4 eV (0.7 in SrTiO₃). No shift of a surface species from a free molecule was checked against measurements, and such a one also has the error of the face's vacuum level. The lines are for this coverage, and include the field of the species in the other cells. In three PBEsol tests outside metals, a quarter of the coverage moved a line by 0.14 to 0.37 eV, or 14 to 27% of the species' change to the vacuum level. A line also depends on its structure: bonds 0.02 Å shorter moved one molecule's Hf 4f by 0.22 eV.", "substrate": {"about": "Its own lines are of a hole on one atom near the clean slab's middle, which is only 4 Å under its outermost atoms, moved by their initial-state shifts to the mean of that element's atoms there.", "binding_energy_eV": {"In 3d5/2": {"r²SCAN": 448.24, "HSE06": 448.26, "PBEsol": 448.19}, "O 1s": {"r²SCAN": 533.87, "HSE06": 533.83, "PBEsol": 534.06}}, "standard_deviation_of_those_atoms'_levels_in_r²SCAN_eV": {"In": 0.26, "O": 0.22}, "electronic_permittivity_in_the_slab's_middle_in_r²SCAN": 4.3, "change_of_the_vacuum_level_from_the_clean_face's_in_r²SCAN_eV": -0.29}, "lines": [{"line": "Sn 3d5/2", "atom": "Sn1", "which_is": "Sn in C6H18N3Sn, bonded to 3 N, and to O of the surface", "atoms_like_it_with_itself": 1, "bond_lengths_ang": {"N": [2.03, 2.1, 2.11], "surface O": [1.92]}, "height_over_the_clean_face's_outermost_heavy_atom_ang": 1.6, "binding_energy_eV": {"r²SCAN": 491.03, "HSE06": 491.13, "PBEsol": 490.86}, "shifts": [{"from": "free Sn(NMe2)4's Sn bonded to 4 N", "eV": {"r²SCAN": -0.45, "HSE06": -0.45, "PBEsol": -0.47}, "initial-state_part_in_r²SCAN_eV": 0.49, "final-state_part_in_r²SCAN_eV": -0.94}], "in_r²SCAN": {"bader_charge_without_and_with_the_hole_e": [2.12, 2.33], "species'_gain_of_bader_electrons_with_the_hole": 0.3, "correction_for_the_hole's_images_already_included_eV": 2.12}}, {"line": "N 1s", "atom": "N2", "which_is": "N in C6H18N3Sn, bonded to 2 C and Sn, and to In of the surface", "atoms_like_it_with_itself": 2, "bond_lengths_ang": {"C": [1.47, 1.48], "Sn": [2.1], "surface In": [2.4]}, "height_over_the_clean_face's_outermost_heavy_atom_ang": 1.3, "binding_energy_eV": {"r²SCAN": 403.12, "HSE06": 403.23, "PBEsol": 403.28}, "shifts": [{"from": "free Sn(NMe2)4's N bonded to 2 C and Sn", "eV": {"r²SCAN": -0.25, "HSE06": -0.21, "PBEsol": -0.26}, "initial-state_part_in_r²SCAN_eV": 1.08, "final-state_part_in_r²SCAN_eV": -1.33}], "in_r²SCAN": {"bader_charge_without_and_with_the_hole_e": [-1.23, -1.18], "species'_gain_of_bader_electrons_with_the_hole": 0.25, "correction_for_the_hole's_images_already_included_eV": 2.09}}, {"line": "C 1s", "atom": "C3", "which_is": "C in C6H18N3Sn, bonded to 3 H and N", "atoms_like_it_with_itself": 6, "bond_lengths_ang": {"H": [1.09, 1.09, 1.1], "N": [1.47]}, "height_over_the_clean_face's_outermost_heavy_atom_ang": 1.8, "binding_energy_eV": {"r²SCAN": 290.04, "HSE06": 290.07, "PBEsol": 289.99}, "shifts": [{"from": "free Sn(NMe2)4's C bonded to 3 H and N", "eV": {"r²SCAN": -0.93, "HSE06": -0.91, "PBEsol": -0.96}, "initial-state_part_in_r²SCAN_eV": 0.19, "final-state_part_in_r²SCAN_eV": -1.12}], "in_r²SCAN": {"bader_charge_without_and_with_the_hole_e": [0.28, -0.8], "species'_gain_of_bader_electrons_with_the_hole": 0.18, "range_of_the_like_atoms'_initial-state_shifts_from_this_one_eV": [-0.06, 0.22], "correction_for_the_hole's_images_already_included_eV": 2.12}}, {"line": "N 1s", "atom": "N4", "which_is": "N in C6H18N3Sn, bonded to 2 C and Sn", "atoms_like_it_with_itself": 1, "bond_lengths_ang": {"C": [1.45, 1.45], "Sn": [2.03]}, "height_over_the_clean_face's_outermost_heavy_atom_ang": 3.6, "binding_energy_eV": {"r²SCAN": 402.89, "HSE06": 402.96, "PBEsol": 403.05}, "shifts": [{"from": "free Sn(NMe2)4's N bonded to 2 C and Sn", "eV": {"r²SCAN": -0.48, "HSE06": -0.49, "PBEsol": -0.5}, "initial-state_part_in_r²SCAN_eV": 0.32, "final-state_part_in_r²SCAN_eV": -0.8}], "in_r²SCAN": {"bader_charge_without_and_with_the_hole_e": [-1.27, -1.19], "species'_gain_of_bader_electrons_with_the_hole": 0.21, "correction_for_the_hole's_images_already_included_eV": 2.3}}, {"line": "In 3d5/2", "atom": "In5", "which_is": "surface In bonded to 5 O, and to N of the species", "atoms_like_it_with_itself": 2, "bond_lengths_ang": {"O": [2.13, 2.15, 2.15, 2.18, 2.4], "species N": [2.4]}, "height_over_the_clean_face's_outermost_heavy_atom_ang": -1.1, "binding_energy_eV": {"r²SCAN": 448.16, "HSE06": 448.18, "PBEsol": 448.1}, "shifts": [{"from": "the substrate's own line", "eV": {"r²SCAN": -0.09, "HSE06": -0.08, "PBEsol": -0.09}, "initial-state_part_in_r²SCAN_eV": -0.08, "final-state_part_in_r²SCAN_eV": -0.01}], "in_r²SCAN": {"bader_charge_without_and_with_the_hole_e": [1.9, 2.31], "range_of_the_like_atoms'_initial-state_shifts_from_this_one_eV": [0.0, 0.13], "correction_for_the_hole's_images_already_included_eV": 1.86}}, {"line": "O 1s", "atom": "O6", "which_is": "surface O bonded to In, and to Sn of the species", "atoms_like_it_with_itself": 1, "bond_lengths_ang": {"In": [2.11], "species Sn": [1.92]}, "hydrogen_bonds": ["accepted from O, 1.95 Å from the H"], "height_over_the_clean_face's_outermost_heavy_atom_ang": 0.7, "binding_energy_eV": {"r²SCAN": 534.11, "HSE06": 534.06, "PBEsol": 534.27}, "shifts": [{"from": "the substrate's own line", "eV": {"r²SCAN": 0.24, "HSE06": 0.23, "PBEsol": 0.22}, "initial-state_part_in_r²SCAN_eV": -0.06, "final-state_part_in_r²SCAN_eV": 0.3}], "in_r²SCAN": {"bader_charge_without_and_with_the_hole_e": [-1.24, -0.76], "correction_for_the_hole's_images_already_included_eV": 2.02}}], "agreement_of_the_functionals": {"shifts_whose_sign_they_agree_on": 5, "shifts_whose_sign_they_disagree_on": 0, "other_shifts_within_0.1_eV_of_zero_in_one_or_more": 1, "their_mean_span": "0.03 eV, or 7% of the shifts' mean size"}, "clean_face's_top_atoms'_binding_energies_in_r²SCAN_eV": ["O bonded to H and 2 In, 0.0 Å deep: 535.39", "In bonded to 6 O, 1.2 Å deep: 448.66", "O bonded to H and 3 In, 0.3 Å deep: 536.43", "O bonded to 3 In, 0.8 Å deep: 533.67", "In bonded to 5 O, 1.3 Å deep: 448.44", "O bonded to 4 In, 2.2 Å deep: 533.57", "O bonded to 4 In, 1.9 Å deep: 534.00", "In bonded to 5 O, 1.7 Å deep: 448.78"], "structure": {"about": "In Å, with z along the outward normal. The atoms with lines are numbered, and the rest of the species and the slab's nearest atoms follow.", "cell_ang": [[14.324, 0.0, 0.0], [-7.162, 12.405, 0.0], [0.0, 0.0, 26.0]], "atoms": ["Sn1 0.00 0.00 0.00", "N2 -0.20 2.06 -0.36", "C3 -1.39 2.72 0.21", "N4 0.16 -0.42 1.98", "In5 -0.28 2.25 -2.75", "O6 1.40 -0.94 -0.91", "C -2.94 -0.62 0.06", "N -1.71 -1.05 -0.65", "C -1.46 -2.47 -0.33", "H -2.79 -0.64 1.15", "H -3.75 -1.29 -0.21", "H -3.22 0.38 -0.27", "H -0.51 -2.78 -0.76", "H -2.26 -3.08 -0.74", "H -1.42 -2.63 0.76", "C 1.40 -1.02 2.44", "C -0.46 0.43 2.98", "H 1.20 -1.68 3.29", "H 1.85 -1.61 1.65", "H 2.14 -0.27 2.78", "H -0.66 -0.16 3.89", "H -1.41 0.82 2.63", "H 0.17 1.28 3.29", "C 1.01 2.74 0.16", "H 1.90 2.27 -0.26", "H 1.04 2.71 1.26", "H 0.99 3.78 -0.17", "H -2.29 2.24 -0.17", "H -1.39 3.76 -0.13", "H -1.39 2.71 1.30", "H 3.19 -1.68 -1.15", "In 1.78 -0.51 -2.94", "O 1.75 1.62 -2.51", "O -0.33 2.53 -4.88", "O -0.25 4.37 -2.41", "O -2.27 1.43 -2.47", "In -2.07 -0.70 -2.97", "O -3.96 -1.58 -2.56", "O -0.16 0.01 -3.60", "O 3.64 -1.83 -2.00", "O -1.70 -2.92 -3.46", "In 0.06 -4.04 -3.40", "In -3.86 -3.47 -3.40", "O -5.55 1.11 -2.28", "O 3.14 4.36 -2.54", "In -4.04 2.47 -2.91", "O 1.55 -2.46 -3.84", "In -1.93 5.57 -2.90", "O -3.76 4.53 -2.43", "H 5.03 1.21 -0.99", "In 3.49 2.37 -3.29", "In 1.45 5.61 -3.02", "In -0.45 0.45 -5.71", "H 0.90 7.29 -0.72"]}, "run_times": ["the ground state of a slab in VASP, in PBEsol and then r²SCAN and then HSE06, with its answer to a field (165 atoms): 8,374 s on 16 vCPUs (AMD EPYC).", "a core hole of a slab in VASP, in PBEsol and then r²SCAN and then HSE06, 6 runs (165 atoms): 2,742 to 5,533 s each on 16 vCPUs (AMD EPYC, Intel Xeon)."]}